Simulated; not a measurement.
{"formula": "VNiPt", "space_group": "Pmmm", "property": "magnetic ground state among collinear orders", "method": {"name": "r²SCAN", "program": "dft", "known_error": "On metals of V to Ni other than oxides and halides in our tests, it told rightly whether a magnet has a net moment or is an antiferromagnet in 82 of 96, made strong magnets' net moments 14% too large on average, and gave moments to 13 of 22 that have no magnetic order. Its competing phases and elements may have used any of our builds. Put on one zero, their energies agreed within 0.13 meV per atom in nine of ten, but about one magnetic run in fifty ended in another state."}, "notes": ["The moments are spins alone, and a site's is that within a sphere whose radius is about 0.4 of its atom's shortest bond.", "A label such as V1 counts that element's sites, in the structure's order.", "The values with spin–orbit coupling rest on a further run, with no atom moved and the spins started along c. All the others leave it out.", "Moments that are too large can reverse the polarisation's sign, as they do in iron.", "In our tests r²SCAN made most magnetic metals' net moments too large, a few by over half. A weak moment can be several times too large, and even a large one may not be real."], "caution": "Some of these results are doubtful; see the notes after them.", "values": {"magnetic_order": "ferromagnetic", "kind_of_order_is_decided_in_this_method": false, "net_moment_μB_per_formula_unit": 0.22, "magnetisation_T": 0.067, "site_moments_μB": {"V1": -0.08, "V2": 0.33, "Ni": 0.08}, "spin_polarisation_at_fermi_level_percent": -6, "with_spin_orbit": {"sizes_of_spin_moments_μB": {"V": {"from": 0.01, "to": 0.39}}, "net_spin_moment_μB_per_formula_unit": 0.3}, "without_it_on_the_same_k_points": {"sizes_of_spin_moments_μB": {"V": {"from": 0.0, "to": 0.39}}, "net_spin_moment_μB_per_formula_unit": 0.31}, "list_of_orders": [{"order": "parallel spins", "energy_meV_per_magnetic_atom": 0}, {"order": "spins opposed in none of the V2–V2 pairs at 3.59 Å and all at 8.02 Å (0.2 μB on V)", "energy_meV_per_magnetic_atom": 0.1}, {"order": "no moments", "energy_meV_per_magnetic_atom": 2.4}, {"order": "spins opposed in all of the V2–V2 pairs at 3.59 Å and none at 8.02 Å (0.4 μB on V)", "energy_meV_per_magnetic_atom": 2.7}]}, "structure": {"cell": {"a": 2.676, "b": 3.591, "c": 8.024}, "sites": [["V", "1a", 0, 0, 0], ["V", "1h", 0.5, 0.5, 0.5], ["Ni", "2q", 0, 0, 0.3479], ["Pt", "2t", 0.5, 0.5, 0.1749]], "relaxed_in": "r²SCAN", "starting_structure": "a calculated one from the Open Quantum Materials Database"}, "ground_state": {"method": "r²SCAN", "program": "dft", "energy_above_hull_meV_per_atom": 39}, "notes_on_the_results": {"notes": ["By their coarse meshes of k-points, the list's energies can be several meV off.", "The polarisation is averaged over about 0.1 eV, and is negative since it favours the minority spin.", "Another structure of this formula, one from OQMD in space group Imm2, lies 11 meV per atom below the crystal.", "The magnetic order is undecided, since the lowest states are too close to rank with confidence. The values are for one of them. DFT often gives a metal weak moments that the real one lacks, so this one's may not be real.", "This is the lowest state found from nine collinear starts. The list's distances and energies, per magnetic atom, are from rougher runs with fewer k-points, on the structure relaxed from parallel spins. With the two compared states relaxed and with the full k-points, the best other state lies 1.2 meV per magnetic atom higher. The atoms that count as magnetic here are half of the V.", "Its states at the Fermi level have no value with spin–orbit coupling, since the ground state and the further runs with it and without it don't all have the same net moment, which may or may not be the coupling's doing."]}}